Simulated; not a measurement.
{"formula": "ZrTi5Co6", "space_group": "Cmmm", "property": "magnetic ground state among collinear orders", "method": {"name": "r²SCAN", "program": "dft", "known_error": "On metals of V to Ni other than oxides and halides in our tests, it told rightly whether a magnet has a net moment or is an antiferromagnet in 82 of 96, made strong magnets' net moments 14% too large on average, and gave moments to 13 of 22 that have no magnetic order. Its competing phases and elements may have used any of our builds. Put on one zero, their energies agreed within 0.13 meV per atom in nine of ten, but about one magnetic run in fifty ended in another state."}, "notes": ["The moments are spins alone, and a site's is that within a sphere whose radius is about 0.4 of its atom's shortest bond.", "A label such as Ti1 counts that element's sites, in the structure's order.", "The polarisation is averaged over about 0.1 eV.", "Moments that are too large can reverse the polarisation's sign, as they do in iron.", "r²SCAN puts the magnetic metals Cr, Fe and Co too low in energy beside many of their compounds, so one that has been made can seem unstable, most of all where that element is among its competing phases.", "In our tests r²SCAN made most magnetic metals' net moments too large, a few by over half. A weak moment can be several times too large, and even a large one may not be real."], "caution": "Some of these results are doubtful; see the notes after them.", "values": {"magnetic_order": "ferromagnetic", "kind_of_order_is_decided_in_this_method": true, "net_moment_μB_per_formula_unit": 5.46, "magnetisation_T": 0.38, "site_moments_μB": {"Zr": -0.17, "Ti1": -0.27, "Ti2": -0.26, "Ti3": -0.29, "Co1": 1.41, "Co2": 1.43}, "spin_polarisation_at_fermi_level_percent": 61, "list_of_orders": [{"order": "parallel spins", "energy_meV_per_magnetic_atom": 0}, {"order": "spins opposed in all of the Co1–Co1 pairs at 2.89 Å, 1/3 of the Co2–Co2 pairs at 2.96 Å and none at 3.10 Å", "energy_meV_per_magnetic_atom": 29}, {"order": "spins opposed in none of the Co1–Co1 pairs at 2.89 Å, none of the Co2–Co2 pairs at 2.96 Å and all at 3.10 Å", "energy_meV_per_magnetic_atom": 38}]}, "structure": {"cell": {"a": 4.276, "b": 12.845, "c": 6.067}, "sites": [["Zr", "2a", 0, 0, 0], ["Ti", "2d", 0, 0, 0.5], ["Ti", "4i", 0, 0.3298, 0], ["Ti", "4j", 0, 0.3337, 0.5], ["Co", "4l", 0, 0.5, 0.2617], ["Co", "8n", 0, 0.1706, 0.2559]], "relaxed_in": "r²SCAN", "starting_structure": "a calculated one from the Alexandria database"}, "ground_state": {"method": "r²SCAN", "program": "dft", "energy_above_hull_meV_per_atom": 23}, "notes_on_the_results": {"notes": ["By their coarse meshes of k-points, the list's energies can be several meV off.", "The opposed moments on Ti are too small to count in the order's name, and over 0.5 μB they would make it ferrimagnetic.", "This is the lowest state found from 26 collinear starts. The list's distances and energies, per Co, are from rougher runs with fewer k-points, on the structure relaxed from parallel spins. With the two compared states relaxed and with the full k-points, the best other state lies 18.8 meV per Co higher. The best other state turns over less often than the simplest orders do, as with two layers up and two down, or unevenly, as with one spin in four. Against parallel spins, the lowest of the simplest lies at +79 meV per Co with the full k-points. The list leaves out further states, from +43 up."]}}